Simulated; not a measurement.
{"material": "Ni₅Sb₂", "family": "compounds of solder joints and wire bonds", "design": {"compound": "Ni5Sb2", "pad": "Ni", "solder": "Sb"}, "formula": "Ni5Sb2", "started_from": "a measured structure of the plain compound (Heinrich et al., Journal of the Less-Common Metals 60, 65, 1978; Crystallography Open Database 1540067)", "space_group_of_that_start": "C2", "method": "r²SCAN, at 0 K, with the cell and atoms relaxed and without spin–orbit coupling", "check_against_measurements": {"summary": "For plain compounds the change of volume passed its check against diffraction, where differences between two missed by 1.6 percentage points (root mean square, 106 crystals), or 2.1 for those of Fe and Co (19). Differences in the heat missed calorimetry's by 11 kJ for each mole of atoms on 44 crystals, and by 9 on 8 of Fe and Co. Young's modulus was compared with measurements on 15, one of them calculated in another structure, while Fe₃Al, tried later, gave no value. The energy above rivals is unchecked.", "properties": {"change of volume": {"bar": "met", "least_change_taken_as_resolved": "2.2 percentage points"}, "heat of reaction": {"bar": "missed, with an error in a change of 11 kJ for each mole of atoms, against a bar of 8 and 27 for predicting no change", "least_change_taken_as_resolved": "11.1 kJ/mol of atoms"}, "Young's modulus": {"bar": "missed, with an error in a ratio of a factor of 1.33, against a bar of 1.22 and 1.58 for predicting no change", "least_change_taken_as_resolved": "34%"}}}, "warnings": "The compound is in the lowest of the ordered structures that were tried, which isn't always the one that is known, and it may form only when hot or under pressure. Most measured compounds of Cu, Ni, Fe and Co give out more heat than is calculated, so a positive heat needn't mean that one doesn't form. The rivals are the elements and a list of binary compounds, calculated in the same way, with no solid solutions or ternary compounds. Phonons aren't tested.", "volume_change_on_forming_from_the_solid_elements_percent": -19.64, "heat_of_formation_kJ_per_mole_of_atoms": -12.12, "energy_above_its_rivals_kJ_per_mole_of_atoms": 1.93, "rivals_lowest_mixture_by_shares_of_the_atoms": {"Ni": 0.429, "NiSb": 0.571}, "largest_move_of_an_atom_on_relaxing_angstrom": 0.14, "largest_strain_of_the_cells_shape_percent": 0.3, "passes_the_test_of_stability": true, "test_of_stability": "On relaxing, no atom moves by over 0.6 Å and the cell's shape strains by at most 12%. The crystal also lies at most 5 kJ for each mole of atoms above its rivals, or, if the compound without additives already lies above its own rivals, at most 5 kJ more than that.", "volume_cubic_angstrom_per_atom": 13.292, "density_g_per_cm3": 9.584, "structure_before_relaxing": {"cell_angstrom": [[6.473, -2.7135, 0.0], [6.473, 2.7135, 0.0], [-2.858, 0.0, 5.4298]], "symbols": ["Ni", "Ni", "Ni", "Ni", "Ni", "Ni", "Ni", "Ni", "Ni", "Ni", "Sb", "Sb", "Sb", "Sb"], "fractional_positions": [[-0.0, 0.0, 0.0], [0.5011, 0.4989, 0.0], [0.8524, 0.3516, 0.4072], [0.6484, 0.1476, 0.5928], [0.3956, 0.8756, 0.8457], [0.1244, 0.6044, 0.1543], [0.2188, 0.237, 0.2555], [0.763, 0.7812, 0.7445], [0.7252, 0.7374, 0.2566], [0.2626, 0.2748, 0.7434], [0.3518, 0.8564, 0.4013], [0.1436, 0.6482, 0.5987], [0.8771, 0.3755, 0.8498], [0.6245, 0.1229, 0.1502]]}, "structure_after_relaxing": {"cell_angstrom": [[6.421, -2.6988, -0.0033], [6.421, 2.6988, -0.0033], [-2.8378, -0.0, 5.3706]], "symbols": ["Ni", "Ni", "Ni", "Ni", "Ni", "Ni", "Ni", "Ni", "Ni", "Ni", "Sb", "Sb", "Sb", "Sb"], "fractional_positions": [[-0.00168, 0.00168, -0.0], [0.50004, 0.49996, 0.0], [0.85307, 0.35465, 0.40369], [0.64535, 0.14693, 0.59631], [0.37532, 0.87703, 0.84756], [0.12297, 0.62468, 0.15244], [0.22836, 0.23185, 0.25599], [0.76815, 0.77164, 0.74401], [0.73021, 0.72998, 0.25599], [0.27002, 0.26979, 0.74401], [0.35386, 0.85554, 0.40104], [0.14446, 0.64614, 0.59896], [0.87498, 0.37661, 0.8482], [0.62339, 0.12502, 0.1518]]}, "hill_moduli_GPa": {"young": 155.9, "bulk": 165.5, "shear": 58.0}, "elastic_constants_in_the_relaxed_structures_axes_GPa": [[247.3, 128.7, 120.1, 0.0, -6.8, -0.0], [128.7, 200.0, 143.8, 0.0, -6.2, -0.0], [120.1, 143.8, 266.6, 0.0, 15.2, 0.0], [0.0, 0.0, 0.0, 69.0, 0.0, -4.4], [-6.8, -6.2, 15.2, 0.0, 56.0, -0.0], [-0.0, -0.0, 0.0, -4.4, -0.0, 69.4]], "elasticity": "Voigt order xx, yy, zz, yz, xz, xy, with engineering shears, from stresses under strains of about 1% with the atoms relaxed. The moduli are Hill's means for random grains.", "run_times": ["r²SCAN relaxation of the cell, 2 runs (14 atoms): 325 to 427 s each on 16 vCPUs (AMD EPYC).", "r²SCAN relaxation in a strained cell, 10 runs (14 atoms): 312 to 1,752 s each on 16 vCPUs (AMD EPYC, Intel Xeon).", "r²SCAN bands in the DFT code (14 atoms): 68 s on 16 vCPUs (AMD EPYC)."]}